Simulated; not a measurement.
{"step": "a step that breaks Ge4–Ge15, O166–H244 and O243–H245 and forms Ge1–Ge9, Ge4–O243, Ge4–H245 and O243–H244, which the search gave in place of Ge• + H₂O → Ge–OH + H", "site": "a dangling bond on Ge, backed by two Ge and one O", "place": "0.3 Å into the Ge from interface 2, the lower (001) face of Ge under Al₂O₃", "stack": "Al₂O₃ on Ge(001)", "model": "The clean cell has 242 atoms and is 11.4 × 11.4 Å in the plane. It repeats 17 Å of Ge and 13 Å of amorphous Al₂O₃, with no vacuum. The cell is a periodic stack of 17 Å of Ge(001), at its own r²SCAN lattice in the plane, and 13 Å of amorphous Al₂O₃, of about 3.1 g/cm³. The channel's two faces have 25 Ge–O and 4 Ge–H bonds, and 2 Ge–Ge between their own atoms. The film has just enough oxygen to close every shell. The learned potentials NEP89 and PET-MAD melted the film and cooled it over about 140 ps, with restraints that kept the faces' chosen bonds, the layers and a small dipole, and kept it from crystallising. It was chosen from several such quenches for a clean gap and a weak field in the channel, in r²SCAN. r²SCAN made and undid 12 defects in it, to let it settle, and relaxed its atoms and its period. A real interface has many local structures, and this is only one model. ", "method": "Plane-wave PAW DFT in our DFT code, with waves that fade out about a cutoff of 510 eV and end at 561, the one k-point (¼, ¼, ¼) and 0.01 eV of Gaussian smearing. A model of springs sketched routes for this step, with its possible partners and the sides from which they meet. PET-MAD and another learned potential followed those, and proposed 8 routes. The meta-GGA r²SCAN took a single point at each one's top, and relaxed the ends of each, with all atoms free in a fixed lattice. It ran a climbing-image nudged elastic band of five inner images on 1 of them. The values in the screened hybrid HSE06, the double range-separated hybrid HISS, the long-range corrected hybrid LC-ωPBE, r²SCAN+rVV10 and the GGA RPBE are single points on r²SCAN's structures. The periodic images of each stage's fitted dipole are removed by this study's own model of layered dielectrics. Every functional's start, top and end were solved with a search for lower electronic states. This is one step at one site of one model, and another mechanism can be lower. The energies have no vibrations, tunnelling or temperature.", "known_errors": "Against 10 measured activation energies of H₂'s reaction with dangling bonds and of the H's loss, with zero-point terms, HSE06 was 0.35 eV off on average (16% of their size). That missed our marks, but beat predicting no change between like cases. The others' mean misses were: HISS 0.36 eV (17%), r²SCAN 0.39 eV (18%). At the Si and Ge of a channel, its barriers counted from H₂ in the gas were on average 0.33 eV too low (21%), and its energies to free an H atom 0.48 eV too high (18%). Some of the measured barriers count from H₂ dissolved in the oxide, which could move that first error by 0.1 eV (6%) either way. Those are all in Si, SiGe, SiC or SiO₂, and no other material's, passivant's or step's energy was checked. In 162 cases drawn at random, a wider search from another seed found a top over 0.1 eV lower in r²SCAN for 11, by up to 1.05 eV (65% of its barrier). In 124 cases, VASP's r²SCAN barrier on the same structures differed by 0.01 eV on average (0.9%). A site alone was relaxed once from the clean stack's structure, with no search for lower forms. ", "notes": ["The path was begun for the named step, so a more direct one between these ends can be much lower.", "In r²SCAN the step between the relaxed ends differs from its name, as Ge4–Ge15 also breaks, O166–H244 also breaks, Ge1–Ge9 also forms and O243–H244 also forms.", "In r²SCAN the molecule has already come apart at the start, which lacks O243–H244.", "In r²SCAN the H that is given off ends bonded to Ge4, and not as a free atom.", "The hybrids' values are single points on r²SCAN's path.", "In RPBE throughout the step a carrier stays in the stack's own bands, or on atoms further from the site, so the reacting atoms have another charge than the cell's, and the energies have no correction.", "In HSE06, HISS, r²SCAN and r²SCAN+rVV10 the start has a hole in the stack's own bands, or on atoms further from the site. Its energy then may depend on this thin cell, so no barrier or reaction energy uses it.", "In HSE06, HISS, r²SCAN and r²SCAN+rVV10 the top has a hole in the stack's own bands, or on atoms further from the site. Its energy then may depend on this thin cell, so no barrier or reaction energy uses it.", "In LC-ωPBE the start has spin or a change of bonds elsewhere in the stack. Its energy then depends on this thin cell, so no barrier or reaction energy uses it.", "In LC-ωPBE the top has spin or a change of bonds elsewhere in the stack. Its energy then depends on this thin cell, so no barrier or reaction energy uses it."], "conventions": "The reaction energy is the end's less the start's. Each is this route's own local minimum, with the reactants or the products side by side, and their lowest form can lie well under it. Atoms keep their numbers in the clean stack, but for added ones and the site's own H, which follow those, and z runs across the layers. Each near atom is given in one periodic image, so a bond may cross the cell's edge. An IAO charge is an atom's charge in our DFT code's intrinsic atomic orbitals.", "bonds_in_r²SCAN": {"broken": ["Ge4–Ge15", "O166–H244", "O243–H245"], "formed": ["Ge1–Ge9", "Ge4–O243", "Ge4–H245", "O243–H244"]}, "barrier_eV": {"RPBE": 1.44}, "reverse_barrier_eV": {"RPBE": 1.19}, "reaction_energy_eV": {"RPBE": 0.25}, "eV over the neutral dangling bond alone and H₂O in the gas": {"end": {"HSE06": 0.27, "HISS": 0.25, "LC-ωPBE": 0.5, "r²SCAN": -0.1, "r²SCAN+rVV10": -0.34}}, "paths": {"r²SCAN": {"distance_along_it_angstrom": [0.0, 0.75, 1.44, 2.21, 3.13, 3.89, 4.58], "uncorrected_energy_eV": [0.0, 0.22, 0.38, 1.33, 0.45, 0.24, 0.1], "lengths_angstrom": {"Ge1–Ge9": [3.19, 3.01, 3.07, 3.23, 3.3, 3.05, 2.73], "Ge4–Ge15": [2.6, 2.57, 2.54, 2.49, 2.51, 2.67, 3.08], "Ge4–O243": [3.02, 3.1, 2.9, 2.72, 2.65, 2.2, 1.89], "Ge4–H245": [2.34, 2.21, 2.14, 1.63, 1.5, 1.5, 1.5], "O166–H244": [1.05, 1.04, 1.08, 1.46, 1.56, 1.68, 1.62], "O243–H244": [1.4, 1.43, 1.35, 1.04, 1.01, 1.01, 1.02], "O243–H245": [1.0, 0.97, 0.98, 1.43, 2.42, 2.75, 2.77]}}}, "hydrogen's_vibrations_in_r²SCAN": {"moving_atoms_with_all_others_held": ["H244", "H245"], "harmonic_modes_per_cm": {"start": [914, 1077, 1156, 1331, 2139, 2815], "top": ["1134i", 932, 1094, 1231, 1502, 2220], "end": [559, 777, 966, 1195, 2243, 2585]}, "zero_point_energy_to_add_eV": {"barrier": {"H": -0.152, "D": -0.107}, "reverse_barrier": {"H": -0.083, "D": -0.059}, "reaction_energy": {"H": -0.069, "D": -0.048}}}, "rates": {"about": "Estimates as (kT/h) exp(−barrier/kT), with any zero-point term above, and with no entropy or tunnelling. They are for atoms that already lie as at that end, so the supply of a reactant isn't in them. A barrier under 0.15 eV has none, nor has a path with no top between its ends, or an end that is held or that lies over a dip. The isotope ratio is from the harmonic partition functions of the modes above. An error of 0.1 eV is a factor of 18 at 125 °C, and of 6 at 400 °C.", "forward at 125 °C": {"log10_per_second": {"RPBE": -3.4}, "rate_over_that_with_D_for_every_moving_H": 3.7}, "forward at 400 °C": {"log10_per_second": {"RPBE": 3.5}, "rate_over_that_with_D_for_every_moving_H": 2.3}, "reverse at 125 °C": {"log10_per_second": {"RPBE": -1.1}, "rate_over_that_with_D_for_every_moving_H": 2.4}, "reverse at 400 °C": {"log10_per_second": {"RPBE": 4.9}, "rate_over_that_with_D_for_every_moving_H": 1.9}}, "electrons_in_HSE06": {"gap of Ge, eV": 0.67, "start": {"iao_charges": {"O243": -0.77, "H244": 0.38, "H245": 0.36, "Ge4": 0.53}, "hirshfeld_spins": {"Ge9": 0.31, "Ge10": 0.06, "Ge6": 0.06, "Ge4": 0.06}}, "top": {"iao_charges": {"O243": -0.73, "H244": 0.37, "H245": 0.17, "Ge4": 0.56}, "hirshfeld_spins": {"Ge9": 0.32, "Ge10": 0.07, "Ge4": 0.06, "Ge6": 0.06}}, "end": {"iao_charges": {"O243": -0.74, "H244": 0.38, "H245": -0.02, "Ge4": 0.91}, "hirshfeld_spins": {"Ge15": 0.23, "Ge9": 0.11, "Ge1": 0.06, "Ge7": 0.06}, "localised orbitals over the valence edge of Ge": [{"eV": 0.33, "spin": "down", "filling": 0.0, "largest_shares": {"Ge15": 0.19, "Ge9": 0.1, "Ge10": 0.06, "Ge1": 0.06}}]}}, "ends_in_r²SCAN": {"start": [{"atom": "O243", "bonds_angstrom": {"H245": 1.001, "Ge1": 1.842}, "bond_angles_degrees": [123.6]}, {"atom": "H244", "bonds_angstrom": {"O166": 1.049}}, {"atom": "H245", "bonds_angstrom": {"O243": 1.001}}, {"atom": "Ge4", "bonds_angstrom": {"O110": 1.914, "Ge15": 2.596, "Ge10": 2.699}, "bond_angles_degrees": [80.4, 99.9, 105.0]}], "end": [{"atom": "O243", "bonds_angstrom": {"H244": 1.02, "Ge4": 1.886, "Ge1": 2.018}, "bond_angles_degrees": [113.3, 120.2, 122.1]}, {"atom": "H244", "bonds_angstrom": {"O243": 1.02}}, {"atom": "H245", "bonds_angstrom": {"Ge4": 1.501}}, {"atom": "Ge4", "bonds_angstrom": {"H245": 1.501, "O110": 1.781, "O243": 1.886, "Ge10": 2.51}, "bond_angles_degrees": [82.6, 94.9, 102.2, 109.1, 126.7, 129.2]}]}, "near_atoms_in_r²SCAN_angstrom": {"start": {"H245": [0.73, 1.2, 0.34], "O243": [-0.05, 1.77, 0.09], "Ge4": [0.6, -1.06, 0.9], "H244": [0.18, 2.35, -1.16], "O110": [1.93, 0.3, 0.72], "Ge1": [-1.64, 1.81, 1.03], "O173": [-2.1, -1.75, 0.49], "O121": [-0.57, -2.09, -2.01], "O190": [1.17, 0.0, -2.79], "Ge10": [-0.95, 0.04, 2.81], "O111": [-2.77, 1.02, -0.07], "O204": [-1.7, 0.27, -2.54], "Al184": [-0.23, 1.04, -3.01], "Al195": [0.99, -1.76, -2.66], "O166": [0.32, 2.57, -2.18], "O215": [2.49, -1.75, -1.61], "Al218": [-1.56, -3.08, -0.52], "Ge5": [3.03, 1.46, 1.57], "O181": [-0.19, -3.91, 0.09], "O108": [-1.61, 3.67, 0.43], "O135": [3.05, 1.77, -1.94], "Ge15": [1.36, -2.47, 2.95], "Ge13": [1.48, 2.99, 2.77], "Al196": [2.0, 2.91, -2.66], "O149": [-2.68, 2.84, -2.2], "Ge2": [-0.08, 4.4, 1.35], "Al183": [-2.17, 4.18, -1.24], "O112": [0.84, 4.83, -0.08], "Ge9": [-4.03, 2.96, 2.8]}, "top, those over 0.1 Å from the start": {"H245": [0.0, 0.0, 0.0], "O243": [-0.12, 1.43, 0.05], "Ge4": [0.71, -0.92, 1.15], "H244": [0.07, 1.98, -0.81], "O110": [2.24, 0.02, 0.93], "Ge10": [-1.01, 0.17, 2.85], "O111": [-2.88, 1.04, -0.03], "O108": [-1.53, 3.59, 0.4], "Ge15": [1.42, -2.56, 2.89]}, "end, those over 0.1 Å from the start": {"H245": [0.23, -1.19, -0.19], "O243": [-0.26, 1.48, 0.34], "Ge4": [0.43, -0.19, 0.91], "H244": [0.01, 1.9, -0.54], "O110": [2.14, 0.27, 0.7], "Ge1": [-2.03, 1.94, 1.2], "Ge10": [-1.09, 0.21, 2.86], "O111": [-2.93, 1.05, 0.0], "O166": [0.28, 2.5, -2.03], "Ge15": [1.28, -2.43, 2.84], "Al196": [1.89, 2.88, -2.6]}}, "other_routes_in_r²SCAN": ["Its end relaxed to quite another structure."], "run_times": ["r²SCAN relaxation in our DFT code (242 atoms): 102 s on 16 vCPUs (AMD EPYC).", "r²SCAN single point with a search for lower states in our DFT code, 2 runs (241 to 242 atoms): 150 to 388 s each on 16 vCPUs (AMD EPYC, Intel Xeon 6975P-C).", "sketches of the reaction's routes from a model of springs: 4 s on 2 vCPUs (AMD EPYC).", "searches for saddles and their ends with a learned potential, and not DFT (244 atoms): 123 s on one shared H100.", "r²SCAN single point in our DFT code, 8 runs (244 atoms): 119 to 457 s each on 16 vCPUs (AMD EPYC, AMD EPYC 9755, Intel Xeon).", "r²SCAN relaxation of a reaction's end in our DFT code, 18 runs (241 to 244 atoms): 263 to 1,337 s each on 16 vCPUs (AMD EPYC, AMD EPYC 9755, Intel Xeon).", "search of the reaction's routes with the learned potential PET-MAD (244 atoms): 1,168 s on 16 vCPUs (AMD EPYC).", "r²SCAN elastic band in our DFT code (244 atoms): 4,243 s on 32 vCPUs (Intel Xeon).", "r²SCAN single point with a search for lower states in our DFT code, 3 runs (244 atoms): 18 to 23 s each on one H100.", "HSE06 single point with a search for lower states in our DFT code, 5 runs (241 to 244 atoms): 45 to 56 s each on one H100.", "HISS single point with a search for lower states in our DFT code, 5 runs (241 to 244 atoms): 59 to 77 s each on one H100.", "RPBE single point with a search for lower states in our DFT code, 3 runs (244 atoms): 14 to 22 s each on one H100.", "RPBE single point with a search for lower states in our DFT code, 2 runs (241 to 242 atoms): 232 to 279 s each on 16 vCPUs (Intel Xeon).", "r²SCAN+rVV10 single point with a search for lower states in our DFT code, 3 runs (244 atoms): 16 to 23 s each on one H100.", "r²SCAN+rVV10 single point with a search for lower states in our DFT code, 2 runs (241 to 242 atoms): 265 to 487 s each on 16 vCPUs (Intel Xeon, Intel Xeon 6975P-C).", "LC-ωPBE single point with a search for lower states in our DFT code, 5 runs (241 to 244 atoms): 98 to 143 s each on one H100.", "r²SCAN displacements of hydrogen in our DFT code, 3 runs (244 atoms): 2,205 to 3,721 s each on 16 vCPUs (Intel Xeon)."]}